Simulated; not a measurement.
{"formula": "Er2O2S", "space_group": "P-3m1", "property": "electronic permittivity and Born charges", "method": {"name": "HSE06 perturbation theory, with the ions held, on the structure from r²SCAN", "program": "our DFT code", "known_error": "In our tests of HSE06 on 19 crystals without moments, the electronic permittivity was typically 2% from the measured one, and at worst 35% too low, but no tested crystal had 4f in the core."}, "notes": ["The indices and the reflectance, at normal incidence, hold well below the gap and above the vibrations, and the polarisability is by Clausius and Mossotti's relation. A single permittivity is a mean over directions, and the single index and the reflectance follow from the mean electronic permittivity. The principal indices are listed lowest first, and the birefringence is their spread.", "Tensors have x along a and y in the plane of a and b, and a Born tensor is that of the atom at its site's listed position, with a row for each direction of the field.", "The structure's stability wasn't tested in HSE06.", "The remaining notes are on the crystal's structure and ground state.", "Er is calculated as trivalent, with its 4f electrons held in the core, so their moment and levels are left out. Its PAW file is pslibrary's, regenerated with an added f projector that was set by agreement with VASP.", "The gap in r²SCAN is usually too narrow, but the 4f levels that are left out, above all Pr's and Tb's, can really lie inside a wide gap, and make the real one narrower still."], "values": {"electronic_permittivity": 4.56, "refractive_index": 2.14, "principal_refractive_indices": [2.128, 2.14, 2.14], "birefringence": 0.013, "reflectance_below_the_gap": 0.131, "electronic_polarisability_Å3_per_formula_unit": 10.2, "electronic_permittivity_tensor": [[4.58, 0, 0], [0, 4.58, 0], [0, 0, 4.53]], "born_charges_e": [{"site": "Er", "mean": 3.73, "tensor": [[3.67, 0, 0], [0, 3.67, 0], [0, 0, 3.84]]}, {"site": "O", "mean": -2.63, "tensor": [[-2.59, 0, 0], [0, -2.59, 0], [0, 0, -2.72]]}, {"site": "S", "mean": -2.2, "tensor": [[-2.17, 0, 0], [0, -2.17, 0], [0, 0, -2.25]]}]}, "structure": {"cell": {"a": 3.739, "c": 6.522}, "sites": [["Er", "2d", "1/3", "2/3", 0.2836], ["O", "2d", "1/3", "2/3", 0.6289], ["S", "1a", 0, 0, 0]], "relaxed_in": "r²SCAN", "starting_structure": "a calculated one from the Materials Project"}, "ground_state": {"method": "r²SCAN", "program": "our DFT code", "energy_above_hull_meV_per_atom": 0, "magnetic_order_without_4f_moments": "none"}, "notes_on_the_results": {"notes": ["The field's first k-mesh was too coarse, so HSE06's response is from a finer one."]}, "run_times": {"this_property": ["Our DFT code, HSE06 single point (5 atoms, 36 k-points): 10 s on 16 vCPUs (AMD EPYC).", "Our DFT code, HSE06 DFPT permittivity and Born charges with their ground state, 2 runs (5 atoms): 63 s (36 k-points) and 3.9 min (144 k-points, 144-point k-mesh for the field's response in a reduced basis, 400-point k-mesh for the sum of the electric susceptibility, 32-point k-mesh for the exact exchange in that response) on 16 vCPUs (AMD EPYC).", "Together these used 82 vCPU-minutes."]}}